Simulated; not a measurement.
{"formula": "Ti2Co3Al", "space_group": "Cmmm", "property": "relaxed structure and formation energy", "method": {"name": "r²SCAN", "program": "dft", "known_error": "On magnetic metals in our tests, it missed measured formation enthalpies by 0.08 eV per atom and volumes by 2% on average. Its competing phases and elements may have used any of our builds. Put on one zero, their energies agreed within 0.13 meV per atom in nine of ten, but about one magnetic run in fifty ended in another state."}, "notes": ["A learned potential took the relaxation's first steps, and DFT finished it. No distortion of lower symmetry was looked for, except any that an order of spins or orbitals brings, so the crystal may be unstable against one.", "The hull is built from a list of measured and predicted phases of these elements, in the same method. Most of those were relaxed by a learned potential and then loosely by DFT, which in a few left the potential's cell as it was.", "In our tests the cohesive energies of 22 transition metals missed by 0.4 eV per atom on average, and a compound carries its elements' errors in proportion.", "The states at the Fermi level are averaged over about 0.1 eV.", "A label such as Co1 counts that element's sites, in the structure's order.", "The formation energy is relative to ω-Ti (lower in r²SCAN than its usual form), ferromagnetic fcc Co (lower in r²SCAN than its usual form) and fcc Al.", "Our list of phases has no other structure of this formula, so none was compared.", "r²SCAN puts the magnetic metals Cr, Fe and Co too low in energy beside many of their compounds, so one that has been made can seem unstable, most of all where that element is among its competing phases. In our tests, the formation energies of CoSb, Co₂P, Zr₂Co, HfCo₂, FeGe, FeSi and Cr₃Si lay about 0.1 to 0.2 eV per atom above measured ones, but those of Pt's alloys with Cr or Fe (CrPt₃, FePt, FePt₃ and Fe₃Pt) lay about as far below.", "r²SCAN can give a metal moments that are too large, or that the real one lacks, and can choose the wrong order."], "values": {"formation_energy_eV_per_atom": -0.486, "energy_above_hull_meV_per_atom": 52, "cohesive_energy_eV_per_atom": 5.01, "band_gap_eV": 0.0, "states_at_fermi_level_per_eV_per_atom": 0.32, "unenhanced_sommerfeld_coefficient_mJ_per_K2_per_mol_of_atoms": 0.75, "density_g_per_cm3": 6.53, "volume_Å3_per_atom": 12.69, "magnetic_order": "ferromagnetic", "kind_of_order_is_decided_in_this_method": true, "net_moment_μB_per_formula_unit": 2.0, "dimensions_of_bonding": 3, "is_polar": false, "nearest_neighbours_Å": {"Ti–Co": 2.51, "Co–Al": 2.55}, "neighbours": {"Ti": "8 Co (2 at 2.51 and 6 at 2.55 Å), 2 Al at 2.90 Å and 4 Ti (2 at 2.95 and 2 at 3.00 Å)", "Co1": "4 Ti at 2.51 Å, 4 Al at 2.55 Å and 6 Co (2 at 2.95 and 4 at 2.96 Å)", "Co2": "6 Ti at 2.55 Å, 2 Al at 2.58 Å and 6 Co (2 at 2.88, 2 at 2.95 and 2 at 2.96 Å)", "Al": "8 Co (4 at 2.55 and 4 at 2.58 Å), 4 Ti at 2.90 Å and 2 Al at 2.95 Å"}, "lowest_mixture_of_other_formulas": [{"formula": "Co2TiAl", "space_group": "Fm-3m", "share_of_atoms": 0.667, "formation_energy_eV_per_atom": -0.604, "structure_is_from": "the Materials Project"}, {"formula": "TiCo", "space_group": "Pm-3m", "share_of_atoms": 0.333, "formation_energy_eV_per_atom": -0.408, "structure_is_from": "the Materials Project"}], "energy_above_that_mixture_meV_per_atom": 52}, "structure": {"cell": {"a": 4.149, "b": 12.444, "c": 2.95}, "sites": [["Ti", "4i", 0, 0.3371, 0], ["Co", "2c", 0.5, 0, 0.5], ["Co", "4j", 0, 0.1696, 0.5], ["Al", "2a", 0, 0, 0]], "relaxed_in": "r²SCAN", "before_relaxation": {"source": "a calculated one from the Alexandria database", "space_group": "Cmmm", "cell": {"a": 4.141, "b": 12.438, "c": 2.967}, "sites": [["Ti", "4i", 0, 0.3371, 0], ["Co", "2c", 0.5, 0, 0.5], ["Co", "4j", 0, 0.1696, 0.5], ["Al", "2a", 0, 0, 0]]}}, "run_times": {"relaxation_and_ground_state": ["The learned potential PET-OMat, first guess at the structure, which DFT may not use (6 atoms): 11 s on 4 vCPUs (AMD EPYC).", "r²SCAN single point, 2 runs (6 atoms, spin-polarised): 19 s (120 k-points) and 35 s (384 k-points, light settings) on 4 vCPUs (Intel Xeon).", "r²SCAN single point, 2 runs (12 atoms, 192 k-points, spin-polarised, light settings): 10 to 21 s each on 16 vCPUs.", "r²SCAN relaxation, 3 runs (spin-polarised): from 12 s (6 atoms, 486 k-points, 6 steps) to 60 s (12 atoms, 297 k-points, 6 steps) on 16 vCPUs (Intel Xeon), summing to 90 s.", "r²SCAN single point, 11 runs: from 8 s (6 atoms, 384 k-points, light settings) to 33 s (6 atoms, 1,188 k-points, spin-polarised) on 4 vCPUs (Intel Xeon), summing to 4.3 min.", "r²SCAN single point, 4 runs (spin-polarised): from 11 s (12 atoms, 192 k-points, light settings) to 24 s (12 atoms, 576 k-points) on 16 vCPUs (Intel Xeon), summing to 59 s.", "r²SCAN single point with band energies, 2 runs (6 atoms, 1,188 k-points, spin-polarised): 10 s (bands at 19 k-points) and 16 s (bands at 432 k-points) on 16 vCPUs (Intel Xeon).", "Together these used 77 vCPU-minutes."]}}